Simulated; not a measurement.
{"formula": "Sr2AlNbO6", "space_group": "Fm-3m", "property": "point defect", "of": {"defect": "W on Nb's site"}, "method": {"name": "HSE06 supercell at one k-point, with the atoms held where r²SCAN left them after a search in PBEsol, and corrected for its size", "program": "VASP 6.6.1, with our DFT code for the band gap and the permittivities, and pydefect 0.10.1 for the correction"}, "notes": ["VASP then ran HSE06 on five of the defect's structures and on the perfect cell, with the atoms held. Those are the states that were stable in r²SCAN or might become so, with any other spin that lay lowest in PBEsol but that neither of the two could hold, and the hybrid hasn't tested any other charge. The valence-band top is the perfect cell's highest level, moved by r²SCAN's step from its k-point to the true top, and the gap of 4.5 eV is HSE06's by our DFT code.", "Each charge's spin was chosen at a k-point that splits degenerate levels, and in PBEsol unless another came close there, so a higher one may be the true one. Only the nearest neighbours are listed, so longer bonds may be left out.", "Spin–orbit coupling is left out, though it is strong in the 5d shell of W, so any level or spin that involves that shell is less sure.", "The remaining notes are on the crystal's structure and ground state.", "In a wide-gap oxide of Ti, V, Nb, Ta, Mo or W, the gap in r²SCAN is typically 0 to 15% below the measured edge of absorption, by our tests."], "caution": "Some of these results are doubtful; see the notes after them.", "values": {"host_band_gap_eV": 4.51, "stable_charges": [1, 0, -1], "further_charges_may_be_stable": true, "transition_levels": [{"charges": "+1/0", "above_valence_band_eV": 3.47, "below_conduction_band_eV": 1.04}, {"charges": "0/-1", "above_valence_band_eV": 4.05, "below_conduction_band_eV": 0.47}]}, "structure": {"cell": {"a": 7.788}, "sites": [["Sr", "8c", 0.25, 0.25, 0.25], ["Al", "4a", 0, 0, 0], ["Nb", "4b", 0.5, 0.5, 0.5], ["O", "24e", 0.2455, 0, 0]], "relaxed_in": "r²SCAN", "starting_structure": "a calculated one from the Materials Cloud three-dimensional crystals database, as copied in the data set Massive Atomic Diversity"}, "ground_state": {"method": "r²SCAN", "program": "our DFT code", "energy_above_hull_meV_per_atom": 0, "magnetic_order": "none"}, "notes_on_the_results": {"notes": ["Charges from +1 to −3 were calculated, in a supercell of 60 atoms whose images lie 9.5 Å apart. There, at one mean-value k-point, away from Γ, VASP relaxed 18 defect structures with PBEsol, and then, with r²SCAN, the best at each charge that the defect held. A relaxation stops, often at its first step in the second functional, once it is predicted to gain under 4 meV more in the first or 8 meV in the second, and that gain is counted. One that runs out of steps may have up to 50 meV left. The size correction (after Kumagai and Oba) uses a static permittivity of 26.", "As the Fermi level rises through the gap, the defect's charge goes from +1 to 0, then −1. (+1/0) lies 3.47 eV above the valence-band top and 1.04 eV below the conduction-band bottom. (0/−1) lies 4.05 eV above the valence-band top and 0.47 eV below the conduction-band bottom.", "Counting from the valence-band top, the study from r²SCAN's energies, in the same gap, has (+1/0) at 3.68 eV; (0/−1) at 4.09 eV.", "At a charge of +1, it has 6 O at 1.92 Å, where Nb had 6 O at 1.98 Å. At a charge of 0, with one unpaired electron and 84% of the atoms' spin on one W, it has 6 O at 1.95 to 1.99 Å, where Nb had 6 O at 1.98 Å. At a charge of −1, with two unpaired electrons and 84% of the atoms' spin on one W, it has 6 O at 2.01 Å, where Nb had 6 O at 1.98 Å.", "In HSE06 some of the charge is in a band at a charge of −2, so that state is left out.", "Where W has a partly filled d or f shell, its levels are less sure, since its structures and spins come from semilocal functionals, and a hybrid too can misplace such a shell. At a charge of −3 a state with two unpaired electrons lay lowest in PBEsol, but had some of its charge in a band. So the one that was kept, with no unpaired electrons, may be an excited state, and that charge more stable than it seems.", "These further numbers aren't settled. A state at a charge of −2 isn't counted, since some of the charge is in a band. A state at a charge of −3 isn't counted, since a carrier is held only weakly or loosely, and a distortion that wasn't calculated might trap it. If they are counted, then by HSE06's own states, at +1, 0, −1, −2 and −3, (−1/−2) lies 0.14 eV below the conduction-band bottom, and (−2/−3) lies 0.08 eV below the conduction-band bottom. The energy of so spread an electron depends on the cell. At its one k-point, the perfect crystal's lowest empty level lies 0.05 eV above the conduction-band bottom, and the electron gains up to 0.18 eV by exchange with itself.", "In the study in r²SCAN, the last electron at a charge of −1 is bound hardly more deeply, if at all, than one that traps itself in the perfect crystal, which gains 0.37 eV with its self-interaction avoided. So it may belong or pass to the host, and that charge may not be stable. In such a compound of Nb, HSE06's gap may be too wide as well as too narrow, and the levels' depths err with it."], "on_the_method": {"known_error": "Twenty donors' levels were 0.13 eV from measured ones on average, but the eight deeper than 0.1 eV were 0.3 off and the worst 1.2."}}, "run_times": {"this_property": ["Our DFT code, r²SCAN single point (10 atoms, 4×4×4 k-mesh): 4 s on 4 vCPUs (Intel Xeon 6975P-C).", "Our DFT code, HSE06 single point (10 atoms, 4×4×4 k-mesh): 8 s on 16 vCPUs (Intel Xeon).", "Our DFT code, r²SCAN single point with band energies (10 atoms, 6×6×6 k-mesh, bands at 4 k-points): 6 s on 4 vCPUs (Intel Xeon 6975P-C).", "Our DFT code, r²SCAN DFPT Γ-point phonons, permittivity and Born charges with their ground state (10 atoms, 4×4×4 k-mesh, further k-points of its own for the field's response): 24 s on 4 vCPUs (AMD EPYC).", "pydefect, finite-size charge corrections, 25 runs: 1 to 3 s each on 4 vCPUs (AMD EPYC), summing to 53 s.", "Its runs, timed or not, include those on the perfect crystal, and the semilocal search for the defect's structures."]}}